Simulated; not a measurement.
{"formula": "WMoS4", "space_group": "Amm2", "property": "point defect", "of": {"defect": "Re on Mo's site"}, "method": {"name": "DD-RSH-CAM supercell at one k-point, with the atoms held where r²SCAN+rVV10 left them after a search in PBEsol, and corrected for its size", "program": "VASP 6.6.1, with our DFT code for the band gap and the permittivities, and pydefect 0.10.1 for the correction", "known_error": "Seventeen donors' levels were 0.19 eV from measured ones on average, but the six deeper than 0.1 eV were 0.4 off and the worst 1.7."}, "notes": ["Charges from +3 to −1 were calculated, in a supercell of 54 atoms whose images lie 9.5 Å apart. There, at one mean-value k-point, away from Γ, VASP relaxed 15 defect structures with PBEsol, and then, with r²SCAN+rVV10, the best at each charge that the defect held. A relaxation stops, often at its first step in the second functional, once it is predicted to gain under 4 meV more in the first or 8 meV in the second, and that gain is counted. One that runs out of steps may have up to 50 meV left. The size correction (after Kumagai and Oba) uses a static permittivity of 5.3 to 14.0 by axis.", "Where Re has a partly filled d or f shell, its levels are less sure, since its structures and spins are r²SCAN's, and a hybrid too can misplace such a shell.", "Only the nearest neighbours are listed, so longer bonds may be left out.", "The remaining notes are on the crystal's structure and ground state.", "The gap in r²SCAN+rVV10 is typically 20 to 30% too narrow, by our tests."], "caution": "The crystal's structure or ground state is in some doubt; see the notes after the results.", "structure": {"cell": {"a": 3.179, "b": 12.642, "c": 5.488}, "sites": [["W", "2a", 0, 0, 0], ["Mo", "2b", 0.5, 0, 0.4978], ["S", "4d", 0, 0.1233, 0.3319], ["S", "4e", 0.5, 0.1231, 0.8329]], "relaxed_in": "r²SCAN+rVV10", "starting_structure": "a calculated one from the Open Quantum Materials Database"}, "values": {"host_band_gap_eV": 1.58, "stable_charges": [1, 0], "transition_levels": [{"charges": "+1/0", "above_valence_band_eV": 1.12, "below_conduction_band_eV": 0.46}]}, "ground_state": {"method": "r²SCAN+rVV10", "program": "our DFT code", "energy_above_hull_meV_per_atom": 3, "magnetic_order": "none"}, "notes_on_the_results": {"notes": ["VASP then ran DD-RSH-CAM on four of the defect's structures and on the perfect cell, with the atoms held. Those are the states that were stable in r²SCAN or might become so, and the hybrid hasn't tested any other charge. The valence-band top is the perfect cell's highest level, moved by r²SCAN's step from its k-point to the true top, and the gap of 1.6 eV is DD-RSH-CAM's by our DFT code. These values leave out spin–orbit coupling, which narrows the ground state's gap by 0.04 eV. DD-RSH-CAM's share of exact exchange falls from 100% at short range to 9% at long range, which is the inverse of the crystal's electronic permittivity, and is half way between at 0.3 Å. Where a band edge is made of d levels whose shell isn't full, DD-RSH-CAM's gap can be far too wide: by 1 to 3 eV in the monoxides from MnO to NiO (Liu et al., 2020, J. Phys.: Condens. Matter 32, 015502). In our tests it is 0.7 eV too wide in TiO₂, whose shell is empty, and in LiCoO₂, whose cobalt has no moment, it is 6.5 eV where HSE06 gives 4.2.", "As the Fermi level rises through the gap, the defect's charge goes from +1 to 0. (+1/0) lies 1.12 eV above the valence-band top and 0.46 eV below the conduction-band bottom. No negative state was found to be stable in the gap (though the crossing (0/−1) lies only 0.05 eV inside the conduction band).", "Counting from the valence-band top, the study from r²SCAN+rVV10's energies, in HSE06's gap of 1.5 eV, has (+1/0) at 1.17 eV. That puts (+1/0) 0.36 eV below HSE06's conduction-band bottom.", "At a charge of +1, it has 6 S at 2.39 Å, where Mo had 6 S at 2.41 Å. At a charge of 0, with one unpaired electron and 70% of the atoms' spin on one Re and one Mo, it has 6 S at 2.37 to 2.40 Å, where Mo had 6 S at 2.41 Å.", "The remaining notes are on the crystal's structure and ground state.", "The crystal's relaxation moved far from the starting structure."]}, "run_times": {"this_property": ["Our DFT code, r²SCAN DFPT permittivity and Born charges with their ground state (6 atoms, 168 k-points, further k-points of its own for the field's response): 8 s on 16 vCPUs (AMD EPYC).", "Our DFT code, RPA@r²SCAN dielectric matrix at one q-point with its ground state (6 atoms, 9 k-points, 990 empty bands, 150 eV screening cutoff): 16 s on 16 vCPUs (AMD EPYC).", "Our DFT code, DD-RSH-CAM single point (6 atoms, 150 k-points): 42 s on 16 vCPUs (AMD EPYC).", "Our DFT code, DD-RSH-CAM's screened stand-in single point with band energies (6 atoms, 150 k-points, bands at 4 k-points): 67 s on 16 vCPUs (AMD EPYC).", "Our DFT code, r²SCAN single point, 2 runs (6 atoms): 4 s (105 k-points) and 7 s (324 k-points) on 4 vCPUs (AMD EPYC).", "Our DFT code, r²SCAN single point with band energies, 4 runs (6 atoms): from 5 s (105 k-points, bands at 39 k-points) to 9 s (243 k-points, bands at 4 k-points) on 4 vCPUs (AMD EPYC), summing to 31 s.", "Our DFT code, HSE06 single point with band energies (6 atoms, 150 k-points, bands at 4 k-points): 50 s on 16 vCPUs (AMD EPYC).", "Our DFT code, r²SCAN DFPT Γ-point phonons, permittivity and Born charges with their ground state (6 atoms, 168 k-points, further k-points of its own for the field's response): 18 s on 16 vCPUs (AMD EPYC).", "pydefect, finite-size charge corrections, 21 runs: 2 to 3 s each on 4 vCPUs, summing to 57 s.", "Its runs, timed or not, include those on the perfect crystal, and the semilocal search for the defect's structures."]}}